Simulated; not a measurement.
{"formula": "Sr3Ag3Al8", "space_group": "Immm", "property": "optical response and colour of a metal", "method": {"name": "r²SCAN", "program": "dft", "known_error": "In our tests on 21 metals, its reflectance near 633 nm missed the measured one by 4 percentage points in the median, but by 19 to 28 in copper, TiN and AuAl₂, and in an earlier test by 38 in VN."}, "notes": ["The spectrum is that of independent particles, without local fields or spin–orbit coupling. The free electrons' damping isn't calculated, but taken as 0.1 eV. The transitions between bands are smeared by 0.1 eV, and their lifetimes, which would smooth peaks and dips, are left out.", "A reflectance is a flat surface's at normal incidence, and the colour is that of its mirror reflection in daylight. They and ε are means over polarisations. The film is free-standing and has that mean ε, and the sunlight is AM1.5G. The sphere is far smaller than the wavelength, and a value for a range is a mean over photon energy.", "r²SCAN puts the filled d bands of Ag too high, so any transitions from them begin too low, in a true metal by some tenths of an eV.", "The lowest plasmon is taken as the first energy at which ε₁ rises through zero with an ε₂ under 2, or under 5 if that zero is sharp. The strongest peak of energy loss can lie far higher. Over 8 eV ε₁ often grazes zero, so the plasmon can be many eV wide, and another zero could have counted. Its energy hasn't been tested against measurement."], "structure": {"cell": {"a": 4.52, "b": 10.354, "c": 12.999}, "sites": [["Sr", "2a", 0, 0, 0], ["Sr", "4i", 0, 0, 0.3084], ["Ag", "2d", 0.5, 0, 0.5], ["Ag", "4h", 0, 0.2161, 0.5], ["Al", "8l", 0, 0.2796, 0.128], ["Al", "8l", 0, 0.3627, 0.3321]], "relaxed_in": "r²SCAN", "starting_structure": "a guess, made by putting other elements into a known structure and scaling its cell"}, "values": {"unscreened_plasma_energy_of_free_electrons_eV": 3.79, "least_unscreened_plasma_energy_over_polarisations_eV": 3.43, "polarisation_of_plasmon_and_onset": "along a", "lowest_plasmon_eV": 12.49, "interband_onset_eV": null, "reflectance_percent": {"450 nm": 60, "550 nm": 60, "633 nm": 59, "650 nm": 59}, "permittivity_at_633_nm": {"ε1": -1.4, "ε2": 25}, "interband_ε2": {"0.5 eV": 21, "0.75 eV": 26, "1 eV": 39, "1.25 eV": 34, "1.5 eV": 32, "2 eV": 25, "3 eV": 16, "5 eV": 3.8}, "plasmonic_quality_−ε1/ε2_at_633_nm": 0.06, "colour_CIELAB": {"L*": 81, "a*": 0, "b*": -1, "C*": 1}, "sunlight_absorbed_by_an_opaque_piece_percent": 40, "daylight_through_a_10_nm_film_percent": 18, "width_of_hyperbolic_range_eV": 0.0, "absorption_of_a_small_sphere_in_water_um2_per_um3": {"400 to 700 nm": 13, "700 to 1350 nm": 4.2}, "mean_interband_ε2_from_800_to_2500_nm": 31}, "ground_state": {"method": "r²SCAN", "program": "dft", "energy_above_hull_meV_per_atom": 53, "magnetic_order": "none"}, "notes_on_the_results": {"notes": ["The free electrons' plasma energy is 3.79 eV (4.1 along a, 3.4 along b and 3.8 along c). The plasmon is given for light polarised along a, where the crystal conducts best. That polarisation's ε₁ first rises through zero at 0.74 eV, but with an ε₂ of 24 that is too damped to count as a plasmon. The lowest zero that is sharp, or has little loss, is the plasmon at 12.49 eV.", "Up to 8 eV, the mean ε₂ of the transitions between bands has a local peak of 39 at 1.0 eV. For light polarised along a, the ε₂ of the transitions between bands is already over 1 at 0.3 eV, the lowest energy that is looked at, so no onset is given. A clear window, in which it stays under 1 just above the plasmon, is looked for only where the plasmon lies under 5 eV.", "At 633 nm, by axis, ε is −0.09 + 24i along a, −5.3 + 21i along b and 1.1 + 30i along c. Depending on the polarisation, it reflects 56% along a, 60% along b and 60% along c, a contrast of 3 points by the unrounded values.", "The absorption of a small sphere of it in water has no strong, clear peak between 0.5 and 5 eV, but rises to 138 μm² per μm³ by 5 eV. The sphere's plasmon needs ε₁ near −3.5 and a small ε₂.", "From 1.71 eV to 2.13 eV, ε₁ is negative for one polarisation and positive for another, and that is the widest of several such stretches. But to count as hyperbolic it has to be larger in size than ε₂ in both, and no such range is 0.05 eV wide. Within that stretch it comes nearest at 1.84 eV, where ε is −2.1 + 26i along a, −5.4 + 24i along b and 1.8 + 28i along c."]}, "run_times": {"this_property": ["r²SCAN single point with independent-particle optics (14 atoms, 288 k-points, 144-point k-mesh for the optics, 158 bands, k·p interpolation between the k-points): 49 s on 16 vCPUs (AMD EPYC)."]}}